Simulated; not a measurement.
{"formula": "C12H24Ca2CoN6O24", "space_group": "P-1", "property": "orbital make-up of the electronic states", "method": {"name": "r²SCAN+U+rVV10 (U = 2.3 eV on Co), with Löwdin's projections of the states", "program": "our DFT code", "known_error": "In our tests on eleven compounds of Cr to Ni, VASP's U, which acts on other orbitals than our DFT code's, gave the d states 1 to 9 points more of the valence edge, in one made the lowest empty state another band's, and moved the d states' centre up by up to 0.4 eV and the anion's p down by up to 0.6 in the five where those were compared, while another choice of orbitals often changes a share by 10 to 60% of itself."}, "notes": ["Our DFT code projects the states on free atoms' orbitals, made orthogonal by Löwdin's method, and our own script averages over energy, so counts and shares are approximate.", "A shell's centre is the mean energy of the middle 80% of its filled states, over all its element's atoms, and its marks are the means around their 10% and 90% points. Its count includes its share of the bonds, so a formally empty shell has one too.", "What a shell has below the lowest energy that is counted, as in the 2s bands of N, O and F, is left out, so its count can be short.", "Energies are from the valence-band top, and states are counted down to −12 eV. A shell may have gaps between its marks, so its centre is a mean and needn't be a level. Weight in a distant band can pull a mark far out, and the centre too.", "The U lowers the filled states of the shell that it acts on and raises the empty ones, so these figures depend on its size.", "The shares of the highest filled and the lowest empty state are means over any states that are degenerate with them. Those within 0.3 eV can differ, since a flatter band nearby can outweigh that state.", "The rest of the states lies in shells that aren't named, such as most elements' outer s, or in no orbital, as between the atoms. Most metals' empty p shells aren't projected on, so their neighbours' counts and shares take in part of that weight.", "The empty d shell of Ca is projected on for the shares, and not for the counts.", "The d shell of Ca is wide enough to take in part of the neighbours' states, so its weight in the filled states can be too high.", "The remaining notes are on the crystal's structure and ground state.", "In our tests on oxides, the gap in r²SCAN with a U missed measured ones by 0.5 eV on average, and was about as often too wide as too narrow.", "r²SCAN+U+rVV10 can choose the wrong magnetic order, or give one to a crystal that really has none."], "caution": "The crystal's structure or ground state is in some doubt; see the notes after the results.", "values": {"filled_shells": {"Co 3d": {"electrons_per_atom": 7.2, "centre_eV": -2.18, "lower_mark_eV": -5.2, "upper_mark_eV": -0.3}, "C 2p": {"electrons_per_atom": 2.1, "centre_eV": -5.78, "lower_mark_eV": -9.3, "upper_mark_eV": -1.6}, "O 2p": {"electrons_per_atom": 4.8, "centre_eV": -4.06, "lower_mark_eV": -8.3, "upper_mark_eV": -1.5}, "N 2p": {"electrons_per_atom": 2.8, "centre_eV": -5.61, "lower_mark_eV": -8.8, "upper_mark_eV": -1.8}, "H 1s": {"electrons_per_atom": 0.4, "centre_eV": -7.25, "lower_mark_eV": -8.9, "upper_mark_eV": -4.4}}, "shares_within_0.3_eV_of_the_valence_band_top_percent": {"Co 3d": 32, "N 2p": 24, "O 2p": 24, "C 2p": 7, "H 1s": 2, "the rest": 10}, "shares_within_0.3_eV_of_the_conduction_band_bottom_percent": {"N 2p": 48, "C 2p": 40, "O 2p": 7, "Co 3d": 1, "the rest": 3}, "shares_of_the_highest_filled_state_percent": {"Co 3d": 32, "N 2p": 25, "O 2p": 23, "C 2p": 8, "H 1s": 2, "the rest": 10}, "shares_of_the_lowest_empty_state_percent": {"N 2p": 46, "C 2p": 43, "O 2p": 7, "the rest": 3}, "other_spins_edge_below_the_valence_band_top_eV": 0.35, "other_spins_edge_above_the_conduction_band_bottom_eV": 0.02, "top_and_bottom_have_opposite_spins": false}, "structure": {"cell": {"a": 6.494, "b": 7.736, "c": 13.514, "alpha": 79.8, "beta": 84.63, "gamma": 76.86}, "sites": [["Ca", "2i", 0.1427, 0.3394, 0.4061], ["Co", "1a", 0, 0, 0], ["C", "2i", 0.0298, 0.9412, 0.2139], ["C", "2i", 0.1574, 0.1329, 0.802], ["C", "2i", 0.2208, 0.2438, 0.6156], ["C", "2i", 0.2684, 0.2221, 0.7244], ["C", "2i", 0.364, 0.1908, 0.916], ["C", "2i", 0.47, 0.2847, 0.8378], ["O", "2i", -0.0023, 0.4723, 0.1108], ["O", "2i", 0.0581, 0.6633, 0.7365], ["O", "2i", 0.0862, 0.9196, 0.3025], ["O", "2i", 0.1048, 0.3902, 0.5788], ["O", "2i", 0.1172, 0.0167, 0.1365], ["O", "2i", 0.1501, 0.8069, 0.5153], ["O", "2i", 0.1743, 0.502, 0.2337], ["O", "2i", 0.2032, 0.7481, 1.0036], ["O", "2i", 0.3082, 0.1231, 0.5644], ["O", "2i", 0.3627, 0.1037, 0.3308], ["O", "2i", 0.3951, 0.7188, 0.8255], ["O", "2i", 0.4555, 0.4395, 0.4052], ["N", "2i", 0.0386, 0.438, 0.2004], ["N", "2i", 0.2077, 0.1185, 0.8974], ["N", "2i", 0.4211, 0.3009, 0.7427], ["H", "2i", 0.1416, 0.6441, 0.0293], ["H", "2i", 0.1408, 0.8361, 0.4425], ["H", "2i", 0.1892, 0.9087, 0.536], ["H", "2i", 0.2743, 0.0268, 0.3113], ["H", "2i", 0.2766, 0.7308, 0.9373], ["H", "2i", 0.2853, 0.7006, 0.7864], ["H", "2i", 0.4008, 0.1787, 0.9939], ["H", "2i", 0.4187, 0.6166, 0.5581], ["H", "2i", 0.408, 0.65, 0.1478], ["H", "2i", 0.4902, 0.7772, 0.778], ["H", "2i", 0.4757, 0.0246, 0.3712], ["H", "2i", 0.4958, 0.5328, 0.3515]], "relaxed_in": "r²SCAN+U+rVV10 (U = 2.3 eV on Co)", "starting_structure": "a measured one from the Crystallography Open Database"}, "ground_state": {"method": "r²SCAN+U+rVV10", "program": "our DFT code", "energy_above_hull_meV_per_atom": 239, "magnetic_order": "ferromagnetic", "kind_of_order_is_decided_in_this_method": false}, "notes_on_the_results": {"notes": ["The remaining notes are on the crystal's structure and ground state.", "Its volume ends 7% smaller than in the measured structure from which it began. The calculation leaves out thermal and zero-point expansion.", "The magnetic order is undecided, since the lowest states are too close to rank with confidence.", "The electrons with a U may settle in several states, and this is the lowest that a search found in this cell."]}, "run_times": {"this_property": ["Our DFT code, r²SCAN+U+rVV10 single point with density of states, 2 runs (69 atoms, 48 k-points, 360-point k-mesh for the density of states, spin-polarised): 9.2 to 9.6 min each on 16 vCPUs (AMD EPYC).", "Of these, the runs added for the analysis of the shells (methods run: r²SCAN+U+rVV10) used 2.6 vCPU-hours.", "Of these, the runs added for the analysis of the band edges (methods run: r²SCAN+U+rVV10) used 2.5 vCPU-hours.", "A calculation may also rest on runs that weren't added for it."]}}